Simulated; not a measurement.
{"material": "amorphous C₅₇H₄₃ at 1.752 g/cm³", "nominal_atomic_percent": {"C": 57.0, "H": 43.0}, "how_its_cells_were_made": "Learned potentials (NEPs) cooled 6 melts of about 144 atoms (starting temperature 4000 K) at 8.8 K/ps, at the stated density. Of several coolings of each, the amorphous one of lowest energy was annealed by the learned potential PET-MAD. The amorphous ones were 6 from NEP89. VASP, in r²SCAN+rVV10 without spin, then relaxed each glass's atoms at 0 K. Springs hindered gas molecules from forming while it was hot. The density is an input. So fast a quench leaves far more dangling bonds than a real film has, and the composition may really crystallise or unmix.", "cells": 6, "density": {"method": "It's an input.", "g_per_cm3": 1.75}, "pressure": {"method": "The static pressure at that density, in r²SCAN+rVV10 by our DFT code.", "known_error": "It was within 1.5 GPa of VASP's in 19 films. It depends on the quench, and isn't a prediction of a deposited film's stress.", "gpa": 5.9}, "thermal_conductivity": {"method": "Calculated by the harmonic theory of Allen and Feldman, in r²SCAN+rVV10 without spin, by our plane-wave PAW DFT code. That relaxed each cell's atoms again at its volume, to 0.003 eV/Å, and found its force constants by perturbation theory, at 500 eV and the k-point (¼, ¼, ¼). They were interpolated to 4×4×4 wavevectors. The long-ranged forces of the Born charges are left out in every cell, where the filled and empty levels at that k-point, which may be a defect's, lie within 0.5 eV, and the levels there are smeared by 0.05 eV. A mode's diffusivity sums its couplings to the others by the heat flux, and we gave that sum's delta function a Gaussian's standard deviation of 2.5 meV, which is four spacings of the lower half of the modes. The modes have Bose–Einstein statistics, and the structure is frozen at every temperature. Anharmonicity, the long free paths of sound waves, any electrons' heat and a film's interfaces are left out.", "known_error": "It failed its check, and can read far too low. For 17 films of silicon nitride, silicon and carbon at room temperature, it gave a median 0.7 of the measured value, and 0.4 to 1.0 for eight in ten. It told them apart no better than one constant does. Hydrogenated silicon came out at a third of the measured value, and a bulk diamond-like carbon at under a tenth. Three carbon films read 0.8 to 1.5 at room temperature, and 0.4 to 0.9 at 100 K.", "numerical_tests": "In tests on ten networks' cells, more k-points moved the value at 300 K by 1% or less, and the Born charges' forces by up to 3%. Twice the atoms raised silicon's by 11%. VASP's force constants, with our own sum, agreed within about 1% in one cell.", "at_300_k_w_per_m_k": 0.925, "its_standard_error_over_the_cells": 0.03, "by_cell_at_300_k_w_per_m_k": {"1": 1.03, "2": 0.816, "3": 0.907, "4": 0.957, "5": 0.958, "6": 0.882}, "thermal_diffusivity_at_300_k_mm2_per_s": 0.51, "by_temperature_w_per_m_k": {"100 K": 0.352, "150 K": 0.535, "200 K": 0.689, "250 K": 0.817, "300 K": 0.925, "400 K": 1.09, "500 K": 1.21, "600 K": 1.29}}, "minimum_thermal_conductivity": {"method": "Cahill and Pohl's formula, for comparison, with the speeds of sound from Voigt's averages of VASP's r²SCAN+rVV10 elastic constants. For those a learned potential proposed how the ions follow a strain.", "known_error": "For 17 films, the value at 300 K was a median 0.75 of the measured one, and 0.55 to 1.5 for eight in ten. It told them apart no better than one constant does.", "longitudinal_and_transverse_speeds_km_per_s": [8.9, 4.83], "at_300_k_w_per_m_k": 1.8, "at_high_temperature_w_per_m_k": 2.9}, "thermodynamics": {"method": "Our harmonic sums over the same r²SCAN+rVV10 modes of our DFT code, at constant volume.", "known_error": "They weren't checked against measurements. They leave out anharmonicity, expansion, the glass transition and the configurational entropy.", "heat_capacity_j_per_g_k": {"100 K": 0.263, "150 K": 0.454, "200 K": 0.646, "250 K": 0.841, "300 K": 1.04, "400 K": 1.41, "500 K": 1.72, "600 K": 1.98}, "vibrational_entropy_at_300_k_j_per_k_and_mole_of_atoms": 5.69, "zero_point_energy_mev_per_atom": 228.0}, "vibrations": {"method": "Our sums over the same harmonic r²SCAN+rVV10 modes and Allen–Feldman diffusivities of our DFT code, with the cells pooled. A participation ratio is 1 where all atoms share a mode's energy equally.", "known_error": "They weren't checked against measurements. In four cells of various glasses, VASP's wavenumbers agreed within about 5 cm⁻¹ (root mean square). So small a cell describes the lowest band poorly, and overstates a localised mode's participation ratio.", "columns": ["per cent of the modes", "their mean diffusivity in mm²/s", "per cent of the conductivity at 300 K", "their mean participation ratio at Γ"], "by_wavenumber_per_cm": {"0 to 200": [5.9, 0.876, 32.4, 0.28], "200 to 400": [10.5, 0.569, 32.7, 0.33], "400 to 600": [9.2, 0.471, 18.0, 0.34], "600 to 800": [9.4, 0.383, 9.9, 0.29], "800 to 1000": [10.5, 0.233, 4.1, 0.24], "1000 to 1200": [10.6, 0.164, 1.7, 0.23], "1200 to 1400": [14.9, 0.114, 0.9, 0.19], "1400 to 1600": [12.2, 0.074, 0.2, 0.13], "1600 to 1800": [2.5, 0.036, 0.0, 0.06], "2800 to 3000": [1.5, 0.003, 0.0, 0.01], "3000 to 3200": [10.5, 0.004, 0.0, 0.02], "3200 to 3400": [2.3, 0.001, 0.0, 0.01], "3400 to 3600": [0.1, 0.0, 0.0, 0.01]}}, "run_times": ["r²SCAN+rVV10 relaxation, perturbation theory and Allen–Feldman sums in our DFT code, 6 runs (144 to 145 atoms): 566 to 652 s each on 16 vCPUs (AMD EPYC)."]}